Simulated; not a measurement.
{"formula": "GaSb", "space_group": "P6_3mc", "property": "point defect", "of": {"defect": "Sn on Sb's site"}, "method": {"name": "HSE06 supercell at one k-point, with the atoms held where r²SCAN+rVV10 left them after a search in PBEsol, and corrected for its size", "program": "VASP 6.6.1, with our DFT code for the band gap and the permittivities, and pydefect 0.10.1 for the correction"}, "notes": ["Only the nearest neighbours are listed, so longer bonds may be left out.", "A shallow level's depth isn't the hybrid's own, since the model takes its mass and permittivity from the study in r²SCAN.", "The remaining notes are on the crystal's structure and ground state.", "The ground state's two gaps alone don't show whether spin–orbit coupling has inverted the bands.", "With spin–orbit coupling a gap in r²SCAN+rVV10 is usually too narrow, unless the bands are inverted, so it needn't be nearer the real one than the gap without."], "caution": "Some of these results are doubtful; see the notes after them.", "structure": {"cell": {"a": 4.301, "c": 7.094}, "sites": [["Ga", "2b", "1/3", "2/3", 0], ["Sb", "2b", "1/3", "2/3", 0.3737]], "relaxed_in": "r²SCAN+rVV10", "starting_structure": "a calculated one from the Materials Project"}, "values": {"host_band_gap_eV": 0.74, "stable_charges": [0, -1], "transition_levels": [{"charges": "0/-1", "above_valence_band_eV": 0.02, "below_conduction_band_eV": 0.72, "kind": "shallow acceptor"}]}, "ground_state": {"method": "r²SCAN+rVV10", "program": "our DFT code", "energy_above_hull_meV_per_atom": 12, "magnetic_order": "none"}, "notes_on_the_results": {"notes": ["Charges from +1 to −1 were calculated, in a supercell of 48 atoms whose images lie 11.2 Å apart. There, at one mean-value k-point, away from Γ, VASP relaxed eight defect structures with PBEsol, and then, with r²SCAN+rVV10, the best at each charge that the defect held. A relaxation stops, often at its first step in the second functional, once it is predicted to gain under 4 meV more in the first or 8 meV in the second, and that gain is counted. One that runs out of steps may have up to 50 meV left. The size correction (after Kumagai and Oba) uses a static permittivity of 14.8 to 15.3 by axis. Across a direct gap of only 0.45 eV that permittivity may be too large, and so the correction too small.", "VASP then ran HSE06 on two of the defect's structures and on the perfect cell, with the atoms held. Those are the states that were stable in r²SCAN or might become so, and the hybrid hasn't tested any other charge. The valence-band top is the perfect cell's highest level, moved by r²SCAN's step from its k-point to the true top, and the gap of 0.7 eV is HSE06's by our DFT code. These values leave out spin–orbit coupling, which narrows the ground state's gap by 0.23 eV.", "As the Fermi level rises through the gap, the defect's charge goes from 0 to −1. (0/−1) is shallow: no deeper state of its hole was found, and a hydrogen-like model with a calculated band mass of 0.36 free-electron masses binds it by roughly 0.022 eV. No positive state was found to be stable in the gap.", "Counting from the valence-band top, the study from r²SCAN+rVV10's energies, in the same gap, has (0/−1) shallow, about 0.022 eV from the valence-band top by a hydrogen-like model.", "At a charge of −1, it has 4 Ga at 2.59 Å, where Sb had 4 Ga at 2.64 Å.", "In HSE06 some of the charge is in a band at a charge of 0, so that state is left out.", "These further numbers aren't settled. A state at a charge of 0 isn't counted, since some of the charge is in a band. If it is counted, then by HSE06's own states, at 0 and −1, (0/−1) lies 0.06 eV inside the valence band. The energy of so spread a hole depends on the cell. At its one k-point, the perfect crystal's highest filled level lies 0.42 eV below the valence-band top, and the hole gains up to 0.10 eV by exchange with itself.", "The remaining notes are on the crystal's structure and ground state.", "The crystal lies 12 meV per atom above another structure of this formula, one from the Materials Project in space group F-43m.", "In r²SCAN+rVV10, a gap as narrow as this crystal's is often half the real one, or less."], "on_the_method": {"known_error": "Only two deep acceptors' levels were checked, which were 0.06 and 0.13 eV deeper than measured."}}, "run_times": {"this_property": ["Our DFT code, r²SCAN single point, 2 runs (4 atoms): 6 s (108 k-points) and 9 s (486 k-points) on 4 vCPUs.", "Our DFT code, r²SCAN single point with band energies, 2 runs (4 atoms, 245 k-points): 7 s (bands at 15 k-points) and 12 s (bands at 112 k-points) on 4 vCPUs (Intel Xeon).", "Our DFT code, HSE06 single point with band energies (4 atoms, 196 k-points, bands at 2 k-points): 27 s on 16 vCPUs (AMD EPYC).", "Our DFT code, r²SCAN single point with band energies (4 atoms, 196 k-points, bands at 4 k-points): 6 s on 4 vCPUs (AMD EPYC).", "Our DFT code, r²SCAN DFPT Γ-point phonons, permittivity and Born charges with their ground state (4 atoms, 486 k-points, 1,568-point k-mesh for the density and further k-points of its own for the field's response): 68 s on 16 vCPUs (AMD EPYC).", "pydefect, finite-size charge corrections, 8 runs: 2 s each on 4 vCPUs (AMD EPYC), summing to 16 s.", "Its runs, timed or not, include those on the perfect crystal, and the semilocal search for the defect's structures."]}}